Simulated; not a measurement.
{"material": "Sb(0001) on AlN(11−20) (wurtzite structure)", "family": "metal films on covalent crystals", "design": {"metal": "Sb(0001)", "substrate": "AlN(11-20)"}, "interface": "Sb(0001) on AlN(11−20) (wurtzite structure)", "metal_structure": "α-arsenic", "model": "A clean film on a clean face, at 0 K. It is strained to a common cell with at least six of its atoms to a layer, and never to a smaller one or a multiple of that, even where the two lattices match, so it usually meets the face at many different sites. The work of adhesion is the work to part them, or twice the metal's surface energy if that is less. The contact angle follows from it by the Young–Dupré equation.", "method": "r²SCAN+rVV10 with PAW at 450 eV, in the DFT code. The learned potential PET-MAD searched for the face's reconstruction and the film's placing, and DFT relaxed the lowest that it found, with the ceramic's lower half held and the film's outer layers rigid. There is no dipole correction. Each material's crystal and surface energy, and an insulator's band edges, were calculated once beforehand, and aren't among this design's timed runs.", "check_against_measurements": {"summary": "This method failed its check. The work of adhesion was compared with published wetting, mostly read at second hand. Nearly all is of liquid drops, whose works were divided by 0.78, the median ratio of the liquids' measured tensions to the calculated surface energies. On 27 pairs, changes were 0.65 J/m² off, where 0.45 was allowed and predicting none gives 0.61, and the values were 0.7 J/m² too high on average, perhaps because the measured faces were oxidised. Changes of metal on one crystal were 0.44 off, against 0.70, and changes of crystal 0.92, against 0.36. The angle was not scored, and the height and the barrier are unchecked. Only six of the listed crystals were compared, and no film of Sb, Bi or a compound.", "properties": {}}, "known_limit": "The work to part is the strained film's, while the metal's surface energy is the unstrained one. The contact angle, the cap on the work of adhesion and any interface energy therefore mix the two, and may be biased where the strain changes the film's area by over 5%, as it does in this cell. The size of that bias wasn't calculated.", "work_of_adhesion_J_per_m2": 0.56, "work_to_part_J_per_m2": 0.56, "work_to_part_before_sides_relax_J_per_m2": 0.81, "work_to_part_by_PET_MAD_J_per_m2": 0.35, "given_back_as_sides_relax_J_per_m2": {"film": 0.15, "ceramic": 0.1}, "contact_angle_degrees": 30, "metal_surface_energy_J_per_m2": 0.3, "ceramic_surface_energy_mean_of_both_faces_J_per_m2": 2.71, "first_layer_above_highest_ceramic_atom_angstrom": 2.41, "first_layer_to_nearest_ceramic_atom": {"Sb–Al": {"least_angstrom": 2.85, "mean_angstrom": 2.93, "film_atoms": 7, "film_atoms_near_the_least": 7, "near_means_within_angstrom": 0.35}, "Sb–N": {"least_angstrom": 2.31, "mean_angstrom": 3.11, "film_atoms": 7, "film_atoms_near_the_least": 1, "near_means_within_angstrom": 0.35}}, "in_the_top_angstrom_of_a_cell_of_the_bare_face": "2 N and 2 Al", "area_angstrom2": 106.9, "film_principal_strains": [0.0029, -0.0612], "angle_as_laid_between_film_shortest_in_plane_bond_and_face_shortest_repeat_degrees": 10.2, "k_mesh": [3, 3, 1], "electron_barrier_with_HSE06_edges_eV": 3.27, "ceramic_HSE06_gap_on_its_mesh_eV": 5.63, "barrier_range_over_the_middle_atoms_eV": 0.22, "barrier_definition": "The bulk's HSE06 conduction edge, lined up on the electrostatic potential at the slab's middle atoms, less the slab's r²SCAN+rVV10 Fermi level. The range is the span of those atoms' line-ups. That span is between single sites of a thin, relaxed slab, and isn't the mean's error. In 173 test designs the innermost atoms alone moved the mean by at most about 0.25 eV.", "bulk_HSE06_and_r2SCAN_edges_seconds_on_16_CPUs": 20, "crystals": ["Sb is indexed in R-3m, with a = 4.328 Å, c = 11.344 Å, as DFT relaxed it. It started from the Crystallography Open Database's entry 9009655, which PET-MAD relaxed first."], "structure_relaxed_by_PET_MAD": {"cell_angstrom": [[-10.749, 0.0, 0.0], [5.374, -9.945, 0.0], [0.0, 0.0, 30.818]], "elements": ["Al", "Al", "Al", "Al", "Al", "Al", "Al", "Al", "N", "N", "N", "N", "N", "N", "N", "N", "Al", "Al", "Al", "Al", "N", "N", "N", "N", "Al", "Al", "Al", "Al", "N", "N", "N", "N", "Al", "Al", "Al", "Al", "N", "N", "N", "N", "Al", "Al", "Al", "Al", "N", "N", "N", "N", "Al", "Al", "Al", "Al", "Al", "Al", "Al", "Al", "N", "N", "N", "N", "N", "N", "N", "N", "Al", "Al", "Al", "Al", "Al", "Al", "Al", "Al", "N", "N", "N", "N", "N", "N", "N", "N", "Al", "Al", "Al", "Al", "N", "N", "N", "N", "Al", "Al", "Al", "Al", "N", "N", "N", "N", "Sb", "Sb", "Sb", "Sb", "Sb", "Sb", "Sb", "Sb", "Sb", "Sb", "Sb", "Sb", "Sb", "Sb", "Sb", "Sb", "Sb", "Sb", "Sb", "Sb", "Sb", "Sb", "Sb", "Sb", "Sb", "Sb", "Sb", "Sb", "Sb", "Sb", "Sb", "Sb", "Sb", "Sb", "Sb", "Sb", "Sb", "Sb", "Sb", "Sb", "Sb", "Sb"], "positions_angstrom": [[-0.736, -5.057, 5.665], [-6.111, -5.057, 5.665], [-0.736, -0.084, 5.665], [-6.111, -0.084, 5.665], [-4.64, -2.571, 5.665], [0.734, -2.571, 5.665], [0.734, -7.544, 5.665], [-4.64, -7.544, 5.665], [-0.895, -1.849, 5.5], [-6.269, -1.849, 5.5], [-6.269, -6.821, 5.5], [-0.895, -6.821, 5.5], [-4.481, -4.335, 5.5], [0.893, -4.335, 5.5], [0.893, -9.308, 5.5], [-4.481, -9.308, 5.5], [-3.575, -4.956, 6.987], [1.8, -4.956, 6.987], [1.8, -9.928, 6.987], [-3.575, -9.928, 6.987], [-3.582, -1.881, 7.018], [-8.956, -1.881, 7.018], [1.793, -6.853, 7.018], [-3.582, -6.853, 7.018], [-1.8, -2.469, 6.987], [-7.175, -2.469, 6.987], [3.574, -7.442, 6.987], [-1.8, -7.442, 6.987], [-1.794, -4.367, 7.019], [-7.168, -4.367, 7.019], [3.581, -9.339, 7.019], [-1.794, -9.339, 7.019], [-0.896, -4.969, 8.59], [-6.27, -4.969, 8.59], [4.479, -9.942, 8.59], [-0.896, -9.942, 8.59], [-0.896, -1.894, 8.59], [-6.27, -1.894, 8.59], [-6.27, -6.867, 8.59], [-0.896, -6.867, 8.59], [-4.479, -2.483, 8.59], [0.896, -2.483, 8.59], [0.896, -7.456, 8.59], [-4.479, -7.456, 8.59], [-4.479, -4.38, 8.59], [0.896, -4.38, 8.59], [0.896, -9.353, 8.59], [-4.479, -9.353, 8.59], [-3.574, -4.974, 10.119], [1.786, -4.968, 10.141], [1.802, -9.931, 10.13], [-3.583, -9.948, 10.133], [-1.785, -2.479, 10.143], [-7.175, -2.488, 10.127], [3.579, -7.461, 10.13], [-1.79, -7.45, 10.134], [-3.578, -1.888, 10.147], [-8.97, -1.902, 10.146], [1.785, -6.868, 10.139], [-3.586, -6.872, 10.142], [-1.784, -4.378, 10.15], [-7.166, -4.386, 10.134], [3.596, -9.361, 10.145], [-1.789, -9.351, 10.134], [-0.897, -4.941, 11.751], [-6.266, -4.99, 11.704], [4.483, -9.942, 11.744], [-0.882, -9.93, 11.707], [-4.493, -2.471, 11.692], [0.897, -2.483, 11.752], [0.894, -7.434, 11.732], [-4.488, -7.477, 11.719], [-0.902, -1.893, 11.735], [-6.259, -1.882, 11.686], [-6.258, -6.881, 11.688], [-0.893, -6.833, 11.712], [-4.49, -4.359, 11.683], [0.888, -4.377, 11.731], [0.892, -9.336, 11.69], [-4.473, -9.368, 11.727], [-3.489, -5.061, 13.047], [1.929, -5.055, 13.132], [-3.507, 0.004, 13.133], [-8.778, -0.104, 13.092], [-3.633, -1.84, 13.269], [-8.907, -1.892, 13.226], [1.814, -6.855, 13.224], [-3.597, -6.84, 13.212], [-1.896, -2.5, 13.186], [-7.253, -2.597, 13.089], [3.493, -7.535, 13.122], [-1.919, -7.524, 13.091], [-1.859, -4.313, 13.248], [-7.139, -4.389, 13.196], [3.558, -9.348, 13.229], [-1.76, -9.302, 13.196], [-5.022, -2.546, 15.08], [-8.934, -4.347, 15.918], [-5.829, -7.186, 15.576], [-2.844, -10.085, 15.993], [-12.475, -5.859, 15.602], [-9.711, -8.615, 15.694], [-11.938, -1.59, 15.832], [-4.3, -5.017, 16.63], [-8.115, -6.751, 17.268], [-5.244, -9.475, 17.362], [-7.286, -2.514, 17.348], [-12.021, -8.164, 17.404], [-14.41, -1.077, 17.152], [-11.292, -3.93, 17.417], [-6.102, -0.507, 20.026], [-9.941, -1.927, 20.026], [-6.87, -4.769, 20.026], [-3.799, -7.61, 20.026], [-13.78, -3.348, 20.026], [-10.709, -6.19, 20.026], [-7.638, -9.031, 20.026], [-5.334, -2.874, 21.536], [-9.173, -4.295, 21.536], [-6.102, -7.137, 21.536], [-3.031, -9.978, 21.536], [-13.012, -5.716, 21.536], [-9.941, -8.558, 21.536], [-12.244, -1.454, 21.536], [-4.567, -5.242, 23.807], [-8.406, -6.663, 23.807], [-5.334, -9.505, 23.807], [-7.638, -2.401, 23.807], [-12.244, -8.084, 23.807], [-14.548, -0.98, 23.807], [-11.477, -3.822, 23.807], [-6.102, -0.507, 25.318], [-9.941, -1.927, 25.318], [-6.87, -4.769, 25.318], [-3.799, -7.61, 25.318], [-13.78, -3.348, 25.318], [-10.709, -6.19, 25.318], [-7.638, -9.031, 25.318]]}, "structure_relaxed_by_DFT": {"cell_angstrom": [[-10.749, 0.0, 0.0], [5.374, -9.945, 0.0], [0.0, 0.0, 30.818]], "elements": ["Al", "Al", "Al", "Al", "Al", "Al", "Al", "Al", "N", "N", "N", "N", "N", "N", "N", "N", "Al", "Al", "Al", "Al", "N", "N", "N", "N", "Al", "Al", "Al", "Al", "N", "N", "N", "N", "Al", "Al", "Al", "Al", "N", "N", "N", "N", "Al", "Al", "Al", "Al", "N", "N", "N", "N", "Al", "Al", "Al", "Al", "Al", "Al", "Al", "Al", "N", "N", "N", "N", "N", "N", "N", "N", "Al", "Al", "Al", "Al", "Al", "Al", "Al", "Al", "N", "N", "N", "N", "N", "N", "N", "N", "Al", "Al", "Al", "Al", "N", "N", "N", "N", "Al", "Al", "Al", "Al", "N", "N", "N", "N", "Sb", "Sb", "Sb", "Sb", "Sb", "Sb", "Sb", "Sb", "Sb", "Sb", "Sb", "Sb", "Sb", "Sb", "Sb", "Sb", "Sb", "Sb", "Sb", "Sb", "Sb", "Sb", "Sb", "Sb", "Sb", "Sb", "Sb", "Sb", "Sb", "Sb", "Sb", "Sb", "Sb", "Sb", "Sb", "Sb", "Sb", "Sb", "Sb", "Sb", "Sb", "Sb"], "positions_angstrom": [[-0.736, -5.057, 5.665], [-6.111, -5.057, 5.665], [-0.736, -0.084, 5.665], [-6.111, -0.084, 5.665], [-4.64, -2.571, 5.665], [0.734, -2.571, 5.665], [0.734, -7.544, 5.665], [-4.64, -7.544, 5.665], [-0.895, -1.849, 5.5], [-6.269, -1.849, 5.5], [-6.269, -6.821, 5.5], [-0.895, -6.821, 5.5], [-4.481, -4.335, 5.5], [0.893, -4.335, 5.5], [0.893, -9.308, 5.5], [-4.481, -9.308, 5.5], [-3.575, -4.956, 6.987], [1.8, -4.956, 6.987], [1.8, -9.928, 6.987], [-3.575, -9.928, 6.987], [-3.582, -1.881, 7.018], [-8.956, -1.881, 7.018], [1.793, -6.853, 7.018], [-3.582, -6.853, 7.018], [-1.8, -2.469, 6.987], [-7.175, -2.469, 6.987], [3.574, -7.442, 6.987], [-1.8, -7.442, 6.987], [-1.794, -4.367, 7.019], [-7.168, -4.367, 7.019], [3.581, -9.339, 7.019], [-1.794, -9.339, 7.019], [-0.896, -4.969, 8.59], [-6.27, -4.969, 8.59], [4.479, -9.942, 8.59], [-0.896, -9.942, 8.59], [-0.896, -1.894, 8.59], [-6.27, -1.894, 8.59], [-6.27, -6.867, 8.59], [-0.896, -6.867, 8.59], [-4.479, -2.483, 8.59], [0.896, -2.483, 8.59], [0.896, -7.456, 8.59], [-4.479, -7.456, 8.59], [-4.479, -4.38, 8.59], [0.896, -4.38, 8.59], [0.896, -9.353, 8.59], [-4.479, -9.353, 8.59], [-3.573, -4.971, 10.12], [1.788, -4.967, 10.146], [1.803, -9.928, 10.134], [-3.582, -9.945, 10.137], [-1.782, -2.479, 10.147], [-7.176, -2.486, 10.13], [3.58, -7.458, 10.133], [-1.788, -7.447, 10.139], [-3.576, -1.886, 10.145], [-8.97, -1.899, 10.142], [1.786, -6.867, 10.134], [-3.585, -6.869, 10.136], [-1.783, -4.377, 10.144], [-7.165, -4.384, 10.131], [3.597, -9.358, 10.14], [-1.789, -9.348, 10.13], [-0.89, -4.933, 11.749], [-6.265, -4.984, 11.708], [4.484, -9.934, 11.744], [-0.882, -9.922, 11.707], [-4.494, -2.464, 11.688], [0.898, -2.474, 11.754], [0.899, -7.428, 11.734], [-4.485, -7.47, 11.718], [-0.903, -1.884, 11.729], [-6.26, -1.874, 11.678], [-6.256, -6.875, 11.683], [-0.888, -6.828, 11.706], [-4.488, -4.352, 11.676], [0.896, -4.368, 11.728], [0.894, -9.334, 11.688], [-4.471, -9.361, 11.724], [-3.478, -5.046, 13.047], [1.925, -5.039, 13.153], [-3.513, 0.03, 13.157], [-8.784, -0.081, 13.116], [-3.637, -1.832, 13.282], [-8.905, -1.871, 13.221], [1.825, -6.839, 13.211], [-3.587, -6.828, 13.197], [-1.877, -2.485, 13.204], [-7.245, -2.578, 13.106], [3.507, -7.519, 13.14], [-1.903, -7.501, 13.113], [-1.848, -4.295, 13.229], [-7.14, -4.373, 13.194], [3.562, -9.337, 13.225], [-1.762, -9.287, 13.188], [-4.994, -2.552, 15.013], [-8.984, -4.331, 15.942], [-5.867, -7.173, 15.614], [-2.861, -10.089, 16.049], [-12.508, -5.913, 15.679], [-9.752, -8.643, 15.735], [-11.924, -1.596, 15.823], [-4.327, -5.028, 16.658], [-8.173, -6.748, 17.276], [-5.273, -9.472, 17.386], [-7.27, -2.533, 17.359], [-12.042, -8.182, 17.475], [-14.422, -1.131, 17.126], [-11.343, -3.934, 17.44], [-6.113, -0.514, 19.94], [-9.952, -1.935, 19.94], [-6.881, -4.777, 19.94], [-3.81, -7.618, 19.94], [-13.791, -3.356, 19.94], [-10.72, -6.198, 19.94], [-7.649, -9.039, 19.94], [-5.345, -2.882, 21.45], [-9.184, -4.303, 21.45], [-6.113, -7.145, 21.45], [-3.042, -9.986, 21.45], [-13.023, -5.724, 21.45], [-9.952, -8.566, 21.45], [-12.256, -1.462, 21.45], [-4.578, -5.25, 23.721], [-8.417, -6.671, 23.721], [-5.346, -9.513, 23.721], [-7.649, -2.409, 23.721], [-12.256, -8.092, 23.721], [-14.559, -0.988, 23.721], [-11.488, -3.83, 23.721], [-6.113, -0.514, 25.231], [-9.952, -1.935, 25.231], [-6.881, -4.777, 25.231], [-3.81, -7.618, 25.231], [-13.791, -3.356, 25.231], [-10.72, -6.198, 25.231], [-7.649, -9.039, 25.231]]}, "run_times": ["search of a film's placings with PET-MAD (138 atoms): 74 s on 16 vCPUs (AMD EPYC).", "r²SCAN+rVV10 relaxation of a slab, 5 runs (42 to 138 atoms): 21 to 466 s each on 16 vCPUs (AMD EPYC).", "r²SCAN+rVV10 levels of a slab (138 atoms): 79 s on 16 vCPUs (AMD EPYC)."]}